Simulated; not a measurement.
{"formula": "Ti3SiC", "space_group": "Cmcm", "property": "relaxed structure and formation energy", "method": {"name": "r²SCAN", "program": "dft", "known_error": "On alloys and other crystals with few anions or none in our tests, it missed measured formation enthalpies by 0.05 eV per atom and volumes by 1.5% on average. Its competing phases and elements may have used one too. Put on one zero, their energies agreed within 0.13 meV per atom in nine of ten, but about one magnetic run in fifty ended in another state."}, "notes": ["A learned potential took the relaxation's first steps, and DFT finished it. No distortion of lower symmetry was looked for, except any that an order of spins or orbitals brings, so the crystal may be unstable against one.", "The hull is built from a list of measured and predicted phases of these elements, in the same method. Most of those were relaxed by a learned potential and then loosely by DFT, which in a few left the potential's cell as it was.", "In our tests the cohesive energies of 22 transition metals missed by 0.4 eV per atom on average, and a compound carries its elements' errors in proportion.", "The states at the Fermi level are averaged over about 0.1 eV.", "A label such as Ti1 counts that element's sites, in the structure's order.", "The formation energy is relative to ω-Ti (lower in r²SCAN than its usual form), diamond Si and graphite."], "values": {"formation_energy_eV_per_atom": -0.868, "energy_above_hull_meV_per_atom": 8, "cohesive_energy_eV_per_atom": 6.13, "band_gap_eV": 0.0, "states_at_fermi_level_per_eV_per_atom": 0.61, "unenhanced_sommerfeld_coefficient_mJ_per_K2_per_mol_of_atoms": 1.43, "density_g_per_cm3": 4.51, "volume_Å3_per_atom": 13.51, "magnetic_order": "none", "dimensions_of_bonding": 3, "is_polar": false, "nearest_neighbours_Å": {"Ti–C": 2.12, "Ti–Si": 2.62}, "neighbours": {"Ti1": "2 C at 2.12 Å (152° apart), 3 Si (2 at 2.62 and 1 at 3.12 Å) and 10 Ti (4 at 2.97, 4 at 3.02 and 2 at 3.15 Å)", "Ti2": "2 C at 2.12 Å (96° apart), 3 Si (2 at 2.62 and 1 at 2.73 Å) and 10 Ti at 2.82 to 3.36 Å", "Si": "9 Ti (6 at 2.62, 2 at 2.73 and 1 at 3.12 Å)", "C": "6 Ti at 2.12 Å [CTi₆ octahedron, angles 84 to 96°]"}, "shortest_distances_of_other_pairs_Å": {"Si–Si": 3.15}, "lowest_mixture_of_other_formulas": [{"formula": "Ti15Si9C", "space_group": "P6_3mc", "share_of_atoms": 0.556, "formation_energy_eV_per_atom": -0.85, "structure_is_by_analogy": true}, {"formula": "Ti3C2", "space_group": "Fddd", "share_of_atoms": 0.444, "formation_energy_eV_per_atom": -0.903, "structure_is_from": "Alexandria"}], "energy_above_that_mixture_meV_per_atom": 6}, "structure": {"cell": {"a": 3.15, "b": 10.431, "c": 8.227}, "sites": [["Ti", "4c", 0, 0.0488, 0.25], ["Ti", "8f", 0, 0.3695, 0.0457], ["Si", "4c", 0, 0.7493, 0.25], ["C", "4a", 0, 0, 0]], "relaxed_in": "r²SCAN", "before_relaxation": {"source": "a calculated one from the Alexandria database", "space_group": "Cmcm", "cell": {"a": 3.161, "b": 10.451, "c": 8.256}, "sites": [["Ti", "4c", 0, 0.0484, 0.25], ["Ti", "8f", 0, 0.3693, 0.0454], ["Si", "4c", 0, 0.7495, 0.25], ["C", "4a", 0, 0, 0]]}}, "notes_on_the_results": {"notes": ["The crystal lies 8 meV per atom above another structure of this formula, one built by analogy with a form of Ce₃SiC, in space group Pnma. That structure has a formation energy of −0.875 eV per atom and 13.4 Å³ per atom, and is listed with 20 atoms in its primitive cell. On its own mesh of k-points, that structure's gap is zero in r²SCAN.", "The relaxed crystal is itself among the listed phases, one from Alexandria.", "No lower state came from starting with parallel or opposed spins."]}, "run_times": {"relaxation_and_ground_state": ["The learned potential PET-MAD, first guess at the structure, which DFT may not use (10 atoms): 11 s on 4 vCPUs (Intel Xeon).", "r²SCAN single point, 9 runs (10 atoms): from 7 s (80 k-points, spin-polarised) to 23 s (288 k-points, spin-polarised, light settings) on 4 vCPUs (AMD EPYC), summing to 2.1 min.", "r²SCAN single point, 3 runs (spin-polarised, light settings): from 10 s (20 atoms, 144 k-points) to 14 s (10 atoms, 288 k-points) on 16 vCPUs (AMD EPYC), summing to 35 s.", "r²SCAN relaxation (10 atoms, 288 k-points, 6 steps): 9 s on 16 vCPUs (AMD EPYC).", "r²SCAN single point with band energies (10 atoms, 432 k-points, bands at 286 k-points): 8 s on 16 vCPUs (AMD EPYC).", "Together these used 23 vCPU-minutes."]}}